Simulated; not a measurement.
{"formula": "Sr4Al6O12Te", "space_group": "I-43m", "property": "band gap under pressure", "method": {"name": "r²SCAN, from cells of slightly less and more volume with the shape and atoms relaxed, at 0 K", "program": "dft", "known_error": "In our tests of r²SCAN on nine mostly stiff crystals without moments, the gap's dE/d ln V was on average 1.0 eV from the measured one and its dE/dP 7 meV per GPa, though a soft crystal's error per GPa can be many times that."}, "notes": ["The slopes leave out spin–orbit coupling, which can change them.", "The remaining notes are on the crystal's structure and ground state.", "The gap in r²SCAN is typically 20 to 30% too narrow, by our tests.", "With spin–orbit coupling a gap in r²SCAN is usually too narrow, so it needn't be nearer the real one than the gap without."], "caution": "Some of these results are doubtful; see the notes after them.", "values": {"gap_slope_with_pressure_meV_per_GPa": null, "gap_slope_with_log_volume_eV": null, "least_direct_gap_slope_with_log_volume_eV": null, "hydrostatic_bulk_modulus_GPa": 87.5}, "structure": {"cell": {"a": 9.393}, "sites": [["Sr", "8c", 0.2075, 0.2075, 0.2075], ["Al", "12d", 0.25, 0.5, 0], ["O", "24g", 0.1563, 0.1563, 0.465], ["Te", "2a", 0, 0, 0]], "relaxed_in": "r²SCAN", "starting_structure": "a calculated one from the Materials Project"}, "ground_state": {"method": "r²SCAN", "program": "dft", "energy_above_hull_meV_per_atom": 0, "band_gap_eV": 3.28, "band_gap_with_spin_orbit_eV": 3.1, "magnetic_order": "none"}, "notes_on_the_results": {"notes": ["With 2% less and more volume (steps of 0.02 in ln V), and the shape and atoms relaxed, the pressure changes by +1.82 and −1.68 GPa, which is a bulk modulus of 87.5 GPa.", "The r²SCAN gap changes by +93 meV when squeezed and by −107 meV when stretched. Those make no single slope. The squeezed side alone gives a dE/d ln V of −4.67 eV and the stretched side −5.36, and neither counts as a result.", "The least direct gap changes by +94 meV when squeezed and by −108 meV when stretched. Those make no single slope. The squeezed side alone gives a dE/d ln V of −4.71 eV and the stretched side −5.39, and neither counts as a result."]}, "run_times": {"this_property": ["r²SCAN relaxation in a fixed cell, 3 runs (23 atoms, 5×5×5 k-mesh): from 19 s (3 steps) to 32 s (5 steps) on 16 vCPUs (AMD EPYC), summing to 83 s.", "r²SCAN single point with band energies, 3 runs (23 atoms, 3×3×3 k-mesh, bands at 9 k-points): 17 to 19 s each on 4 vCPUs (AMD EPYC), summing to 53 s.", "Together these used 26 vCPU-minutes."]}}